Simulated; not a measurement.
{"formula": "BaIn2As2O7", "space_group": "R32", "property": "lattice thermal conductivity", "of": {"temperature_K": 300}, "method": {"name": "harmonic phonons by finite displacements in r²SCAN", "program": "Our DFT code for the forces and phonopy 4.13 for the interpolation, with our own scripts for the force constants and sums", "known_error": "In our tests of r²SCAN, 11 of 136 crystals with a measured structure had an imaginary mode, and in 7 crystals whose lowest mode was at 20i to 73i cm⁻¹, VASP's lay within 9 cm⁻¹ of it."}, "notes": ["Wavevectors q are in the reciprocal axes of the conventional cell.", "The remaining notes are on the crystal's structure and ground state.", "The gap in r²SCAN is typically 20 to 30% too narrow, by our tests."], "caution": "Some of these results are doubtful; see the notes after them.", "values": {"conductivity_W_per_m_K": null}, "structure": {"cell": {"a": 5.569, "c": 26.975}, "sites": [["Ba", "3a", 0, 0, 0], ["In", "6c", 0, 0, 0.4275], ["As", "6c", 0, 0, 0.2388], ["O", "3b", 0, 0, 0.5], ["O", "18f", 0.0423, 0.2964, 0.2716]], "relaxed_in": "r²SCAN", "starting_structure": "a calculated one from the Open Quantum Materials Database"}, "ground_state": {"method": "r²SCAN", "program": "our DFT code", "energy_above_hull_meV_per_atom": 138, "magnetic_order": "none"}, "notes_on_the_results": {"notes": ["No conductivity was calculated, since the Boltzmann equation needs every phonon to be real.", "There are imaginary modes at 4 of the 4 wavevectors that were calculated. The lowest calculated mode is 64i cm⁻¹ at q = (0, 0, 3/2). It has 97% of its kinetic energy on O, and moves the atoms mostly perpendicular to c. O moves furthest. So the crystal would distort at 0 K, unless zero-point motion prevents it. Heat can make such a structure stable, which harmonic phonons can't show."]}, "run_times": {"this_property": ["Our DFT code, r²SCAN single point (12 atoms, 128 k-points): 22 s on 4 vCPUs (Intel Xeon).", "Our DFT code, r²SCAN single point, 58 runs: from 12 s (12 atoms, 128 k-points) to 50 s (24 atoms, 64 k-points) on 16 vCPUs, summing to 28 min.", "Our DFT code, r²SCAN DFPT permittivity and Born charges with their ground state (12 atoms, 32 k-points, further k-points of its own for the field's response): 36 s on 4 vCPUs (Intel Xeon).", "phonopy, phonon spectrum and thermal properties from given force constants (12 atoms): 4 s on 4 vCPUs (AMD EPYC).", "phonopy, phonon density of states from given force constants (12 atoms): 3 s on 4 vCPUs (AMD EPYC).", "Together these used 7.5 vCPU-hours."]}}